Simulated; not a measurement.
{"formula": "Y8Ge5Bi", "space_group": "I-4", "property": "electric field gradients and quadrupole couplings", "method": {"name": "r²SCAN", "program": "dft", "known_error": "In our tests on 74 crystals, none a known magnet or with a U, 83 quadrupole couplings lay typically 10% from the measured ones, but small ones can be far off, and in four salts with nearly degenerate d orbitals Fe's Mössbauer splittings were mostly 1.6 to 3 times too large."}, "notes": ["The gradients are for atoms at rest. Vzz is the tensor's principal value of largest size. A coupling is the size of eQVzz/h, for the isotope's tabulated quadrupole moment Q (Stone, IAEA, INDC(NDS)-0833, 2021, and for Bi arXiv:2503.19488). A site's number counts its element's sites in the structure's order. The gradients are calculated with harder PAW data than usual, which can change the gradients at elements other than Bi by about a tenth.", "Spin–orbit coupling is left out, which can move the gradients at and beside Bi. In our tests it moved some heavy elements' by next to nothing, and Bi's in Bi₂Se₃ by over half.", "The gradients are those of the magnetic state, whose order, uneven filling of the orbitals or slight distortion can give a site a gradient or an asymmetry that the structure's symmetry forbids. Where it makes a site's atoms differ, the largest is given. An NQR line leaves out the hyperfine field of that order, which would split it."], "caution": "Some of these results are doubtful; see the notes after them.", "structure": {"cell": {"a": 8.983, "c": 8.86}, "sites": [["Y", "8g", 0.0643, 0.3109, 0.9346], ["Y", "8g", 0.0693, 0.1704, 0.3144], ["Ge", "2a", 0, 0, 0], ["Ge", "8g", 0.1301, 0.2502, 0.624], ["Bi", "2c", 0, 0.5, 0.25]], "relaxed_in": "r²SCAN", "starting_structure": "a guess, made by putting other elements into a known structure and scaling its cell"}, "values": {"sites": {"Y1": {"Vzz_1e21_V_per_m2": 0.71, "asymmetry": 0.84}, "Y2": {"Vzz_1e21_V_per_m2": 2.76, "asymmetry": 0.8}, "Ge1": {"Vzz_1e21_V_per_m2": 6.7, "asymmetry": 0.0, "isotope": "73Ge", "quadrupole_coupling_size_MHz": 31.7, "highest_NQR_line_MHz": 5.29}, "Ge2": {"Vzz_1e21_V_per_m2": 6.74, "asymmetry": 0.48, "isotope": "73Ge", "quadrupole_coupling_size_MHz": 31.9, "highest_NQR_line_MHz": 5.22}, "Bi": {"Vzz_1e21_V_per_m2": 19.4, "asymmetry": 0.0, "Vzz_axis": "along c", "isotope": "209Bi", "quadrupole_coupling_size_MHz": 198, "highest_NQR_line_MHz": 33.0}}}, "ground_state": {"method": "r²SCAN", "program": "dft", "energy_above_hull_meV_per_atom": 26, "magnetic_order": "ferromagnetic", "kind_of_order_is_decided_in_this_method": false}, "notes_on_the_results": {"notes": ["By Löwdin's projections, Bi's p orbital along the axis of Vzz holds 1.27 electrons, and the two across it 1.30 each on average. These counts move charge from anions to cations, so they compare only between sites with like neighbours, and to about 0.03 electron. In our tests an imbalance of under 0.2 electron followed the gradient poorly.", "At Y1, Y2, Ge1 and Ge2, a coarser mesh of k-points may change the gradient by up to a quarter, or by 0.04 × 10²¹ V/m² where it is small.", "Where the asymmetry is near 1, Vzz's sign and axis say little.", "The remaining notes are on the crystal's structure and ground state.", "The magnetic order is undecided, since no order with opposed spins was tried. DFT often gives a metal weak moments that the real one lacks, so this one's may not be real."]}, "run_times": {"this_property": ["r²SCAN single point with electric field gradients, 2 runs (14 atoms, spin-polarised, 800 eV cutoff): 3.0 min (256 k-points) and 4.4 min (500 k-points) on 16 vCPUs (AMD EPYC).", "r²SCAN single point (14 atoms, 256 k-points, spin-polarised): 1.7 min on 16 vCPUs (Intel Xeon).", "Together these used 2.4 vCPU-hours."]}}